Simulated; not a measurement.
{"formula": "LiAcNpO5", "space_group": "C2/c", "property": "magnetic ordering temperature, exchange couplings and magnons", "method": {"name": "r²SCAN+U (U = 1 eV on Np) fit to collinear orders' energies, with a classical Monte Carlo", "program": "The DFT code and UppASD 6.0.2", "known_error": "Our tests had too few crystals with such spins to give its error."}, "notes": ["These values belong to the calculated collinear order, which may well not be the real one, and another order would have others.", "The couplings are from the energies of collinear orders, with the relaxed crystal held. 16 runs were made, in cells of up to 32 atoms. The k-meshes have 20 to 45 points.", "The Curie–Weiss temperature is much rougher than an ordering temperature, and can have the wrong sign where couplings compete.", "With the same couplings, quantum spins S would have mean-field and Curie–Weiss temperatures (S + 1)/S times as large as these classical ones.", "With a U the couplings and magnons may still be too strong. Classical spins order too low, which can hide that in the temperature.", "The remaining notes are on the crystal's structure and ground state.", "The ground state's moments on neptunium are the spins alone, without the orbital moments that spin–orbit coupling brings. The real moments on neptunium, and their order, may be quite different, or they may vanish.", "With spin–orbit coupling a gap in r²SCAN+U is usually too narrow, so it needn't be nearer the real one than the gap without.", "r²SCAN+U can choose the wrong magnetic order, or give one to a crystal that really has none."], "caution": "Some of these results are doubtful; see the notes after them.", "structure": {"cell": {"a": 6.895, "b": 9.678, "c": 7.879, "beta": 112.2}, "sites": [["Li", "4e", 0, 0.3122, 0.25], ["Ac", "4e", 0, 0.6656, 0.25], ["Np", "4a", 0, 0, 0], ["O", "4e", 0, 0.9194, 0.25], ["O", "8f", 0.0993, 0.1963, 0.0928], ["O", "8f", 0.1968, 0.4519, 0.4197]], "relaxed_in": "r²SCAN+U (U = 1 eV on Np)", "starting_structure": "a calculated one from the Alexandria database"}, "values": {"neel_temperature_K": null}, "ground_state": {"method": "r²SCAN+U", "program": "dft", "energy_above_hull_meV_per_atom": 0, "magnetic_order": "antiferromagnetic"}, "notes_on_the_results": {"notes": ["Because of the f moments of Np, none of the figures below is given as a value.", "They are fitted to E = −Σ J e·e over pairs of unit vectors, so a positive J favours parallel spins. There are 7 couplings, out to 7.9 Å, which take in those of longer bonds. The fit has no separate term for one bond within that reach, at 7.82 Å, so its coupling is either missing or taken in by others. The fit misses the energies by 0.00 meV per spin, where those energies span 1.6 meV per spin. The spins are Np 1.0 μB, by the orders' net moments. Spin–orbit coupling is left out, and the functional describes the f moments of Np badly, so what follows may be far from the truth. One of the orders lies 0.13 meV per spin below the calculated order.", "The chief couplings in meV, each with the first atom's number of such neighbours and how their spins lie: Np–Np −0.68 (2 at 3.94 Å, opposed), −0.08 (2 at 5.94 Å, parallel), +0.03 (2 at 5.94 Å, parallel), +0.01 (4 at 6.37 Å, opposed), −0.08 (2 at 6.52 Å, opposed), −0.01 (2 at 6.89 Å, parallel), +0.02 (2 at 7.88 Å, parallel).", "All of one atom's couplings add up to: Np +1.41 meV. In such a sum each counts as positive where it favours this order. In the model, parallel spins lie 1.5 meV per spin above this order, with the structure held.", "Cooled in UppASD, the model ends in another collinear order, 0.13 meV per spin below this order. That gain is 15.5% of the cooled state's energy. In that state the Np–Np pairs at 5.94 Å that are parallel in this order have a mean cosine of −1.00, and the Np–Np pairs at 6.37 Å that are opposed in this order have a mean cosine of +1.00.", "In a classical Monte Carlo (UppASD) the cooled state orders at 3.3 K, against 6.5 K in mean field. That state isn't the collinear order that was calculated. The Curie–Weiss temperature is −6.0 K for these classical spins."]}, "run_times": {"this_property": ["r²SCAN+U single point, 15 runs (spin-polarised): from 26 s (32 atoms, 20 k-points) to 89 s (32 atoms, 24 k-points) on 16 vCPUs (Intel Xeon), summing to 12 min.", "r²SCAN+U single point (16 atoms, 45 k-points, spin-polarised): 46 s on 4 vCPUs (Intel Xeon).", "UppASD, classical Heisenberg Monte Carlo temperature scan with the model's ground state (2 spins and 16 couplings per cell, supercells of some thousands of spins): 28 s on 16 vCPUs (AMD EPYC).", "Together these used 3.3 vCPU-hours."]}}